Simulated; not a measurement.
{"formula": "Nb6PtGa", "space_group": "I4/mmm", "property": "relaxed structure and formation energy", "method": {"name": "r²SCAN", "program": "dft", "known_error": "On alloys and other crystals with few anions or none in our tests, it missed measured formation enthalpies by 0.05 eV per atom and volumes by 1.5% on average. Its competing phases and elements may have used any of our builds. Put on one zero, their energies agreed within 0.13 meV per atom in nine of ten, but about one magnetic run in fifty ended in another state."}, "notes": ["A learned potential took the relaxation's first steps, and DFT finished it. No distortion of lower symmetry was looked for, except any that an order of spins or orbitals brings, so the crystal may be unstable against one.", "The values with spin–orbit coupling rest on a further run, with no atom moved. All the others leave it out.", "The hull is built from a list of measured and predicted phases of these elements, in the same method. Most of those were relaxed by a learned potential and then loosely by DFT, which in a few left the potential's cell as it was.", "In our tests the cohesive energies of 22 transition metals missed by 0.4 eV per atom on average, and a compound carries its elements' errors in proportion.", "The states at the Fermi level are averaged over about 0.1 eV.", "A label such as Nb1 counts that element's sites, in the structure's order.", "The formation energy is relative to bcc Nb, fcc Pt and α-Ga.", "Our list of phases has no other structure of this formula, so none was compared."], "values": {"formation_energy_eV_per_atom": -0.269, "energy_above_hull_meV_per_atom": 118, "cohesive_energy_eV_per_atom": 6.16, "band_gap_eV": 0.0, "states_at_fermi_level_per_eV_per_atom": 0.85, "unenhanced_sommerfeld_coefficient_mJ_per_K2_per_mol_of_atoms": 2.01, "density_g_per_cm3": 9.89, "volume_Å3_per_atom": 17.26, "magnetic_order": "none", "formation_energy_with_spin_orbit_eV_per_atom": -0.271, "band_gap_with_spin_orbit_eV": 0.0, "states_at_fermi_level_with_spin_orbit_per_eV_per_atom": 0.83, "dimensions_of_bonding": 3, "is_polar": false, "nearest_neighbours_Å": {"Nb–Nb": 2.8, "Nb–Ga": 2.82, "Nb–Pt": 2.82}, "neighbours": {"Nb1": "12 Nb (4 at 2.80, 4 at 2.87 and 4 at 3.39 Å), 1 Ga at 2.95 Å and 1 Pt at 3.08 Å", "Nb2": "10 Nb at 2.80 to 3.38 Å, 2 Pt at 2.82 Å and 2 Ga at 2.82 Å", "Pt": "10 Nb (8 at 2.82 and 2 at 3.08 Å)", "Ga": "10 Nb (8 at 2.82 and 2 at 2.95 Å)"}, "shortest_distances_of_other_pairs_Å": {"Pt–Ga": 3.38}, "lowest_mixture_of_other_formulas": [{"formula": "Nb13Pt3", "space_group": "Fm-3", "share_of_atoms": 0.625, "formation_energy_eV_per_atom": -0.37, "structure_is_from": "our own calculations"}, {"formula": "Nb3Ga2", "space_group": "P4/mbm", "share_of_atoms": 0.312, "formation_energy_eV_per_atom": -0.449, "structure_is_from": "the Materials Project"}, {"formula": "Nb7Pt", "space_group": "F4_132", "share_of_atoms": 0.062, "formation_energy_eV_per_atom": -0.252, "structure_is_from": "our own calculations"}], "energy_above_that_mixture_meV_per_atom": 118}, "structure": {"cell": {"a": 4.785, "c": 12.062}, "sites": [["Nb", "4e", 0, 0, 0.2554], ["Nb", "8g", 0, 0.5, 0.1244], ["Pt", "2a", 0, 0, 0], ["Ga", "2b", 0, 0, 0.5]], "relaxed_in": "r²SCAN", "before_relaxation": {"source": "a calculated one from the Alexandria database", "space_group": "I4/mmm", "cell": {"a": 4.814, "c": 12.154}, "sites": [["Nb", "4e", 0, 0, 0.2553], ["Nb", "8g", 0, 0.5, 0.1242], ["Pt", "2a", 0, 0, 0], ["Ga", "2b", 0, 0, 0.5]]}}, "notes_on_the_results": {"notes": ["No lower state came from starting with parallel or opposed spins."]}, "run_times": {"relaxation_and_ground_state": ["The learned potential PET-MAD, first guess at the structure, which DFT may not use (8 atoms): 14 s on 4 vCPUs (AMD EPYC).", "r²SCAN single point, 17 runs: from 7 s (8 atoms, 256 k-points, light settings) to 40 s (16 atoms, 128 k-points, spin-polarised, light settings) on 4 vCPUs (Intel Xeon), summing to 5.3 min.", "r²SCAN relaxation (8 atoms, 256 k-points, 6 steps): 22 s on 4 vCPUs (Intel Xeon).", "r²SCAN single point with band energies (8 atoms, 400 k-points, bands at 153 k-points): 32 s on 4 vCPUs (Intel Xeon).", "r²SCAN single point with density of states (8 atoms, 147 k-points, 1,176-point k-mesh for the density of states): 18 s on 4 vCPUs (Intel Xeon).", "r²SCAN+SOC single point with density of states (8 atoms, 147 k-points, 1,176-point k-mesh for the density of states): 19 s on 16 vCPUs (Intel Xeon).", "Together these used 32 vCPU-minutes."]}}